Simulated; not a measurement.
{"formula": "NaAgFeF6", "space_group": "P4_2nm", "property": "effective masses", "method": {"name": "r²SCAN+U without spin–orbit coupling or phonons, as the bare bands' conductivity masses, averaged over each edge's carriers at 300 K", "program": "The DFT code and BoltzTraP2 26.3.1"}, "notes": ["A carrier's mass is the harmonic mean over directions.", "The distance to the next band is the least at one k-point, among the states within 0.1 eV of the edge.", "A density-of-states mass is that of one band with both spins which would hold as many carriers.", "Spin–orbit coupling splits a degenerate valence top, and can make the holes' density-of-states mass lighter.", "The moments are held in their order, which a real crystal may have lost at 300 K. Another order, even of nearly the same energy, can halve or double a heavy mass.", "Values are capped at 50 mₑ. A heavier mass is only rough, and the interpolation's noise can make it far too light.", "These masses can depend strongly on the U, and with the same U two codes differed by a quarter in one of our tests. Real carriers in such a crystal may hop as small polarons, which are left out.", "The remaining notes are on the crystal's structure and ground state.", "r²SCAN+U can choose the wrong magnetic order, or give one to a crystal that really has none."], "caution": "Some of these results are doubtful; see the notes after them.", "values": {"electron_mass_mₑ": 2.6, "electron_masses_by_direction_mₑ": {"in the ab plane": 1.8, "along c": 17}, "electron_density_of_states_mass_mₑ": 1.9, "effective_density_of_conduction_states_at_300_K_per_cm3": 6.8e+19, "conduction_bottom_at": "A", "distance_to_the_next_conduction_band_of_its_spin_eV": 0.0, "distance_to_the_conduction_bottom_of_the_other_spin_eV": 2.43, "hole_mass_mₑ": 7.5, "hole_masses_by_direction_mₑ": {"in the ab plane": 5.0, "along c": "over 50"}, "hole_density_of_states_mass_mₑ": 12, "effective_density_of_valence_states_at_300_K_per_cm3": 1e+21, "valence_top_at": "X", "distance_to_the_next_valence_band_of_its_spin_eV": 0.0, "distance_to_the_valence_top_of_the_other_spin_eV": 0.5}, "structure": {"cell": {"a": 4.875, "c": 10.086}, "sites": [["Na", "2a", 0, 0, 0], ["Ag", "2a", 0, 0, 0.329], ["Fe", "2a", 0, 0, 0.6636], ["F", "4c", 0.1855, 0.1855, 0.5221], ["F", "4c", 0.1955, 0.1955, 0.8114], ["F", "4c", 0.2244, 0.2244, 0.1671]], "relaxed_in": "r²SCAN+U (U = 2.5 eV on Fe)", "starting_structure": "a calculated one from the Alexandria database"}, "ground_state": {"method": "r²SCAN+U", "program": "dft", "energy_above_hull_meV_per_atom": 29, "magnetic_order": "ferrimagnetic"}, "notes_on_the_results": {"notes": ["Holes, whose edge lies at X: 5.04 mₑ in the ab plane and 170 along c, with a harmonic mean of 7.45. Their density-of-states mass, that of one band with both spins which would hold as many carriers as all their valleys do, is 11.7 mₑ. Two bands of one spin meet at the edge, to within 5 meV. The other spin's edge lies about 0.50 eV lower.", "The gap of these bands, 0.34 eV, is well under HSE06's, 1.99, but HSE06 can overstate the gaps of such compounds, so either may be the nearer.", "The real crystal may be a metal, without these band edges.", "The remaining notes are on the crystal's structure and ground state.", "The crystal has moments on Ag, which has no U, and in our tests on such compounds the gap in r²SCAN+U was typically a third of HSE06's."], "on_the_method": {"known_error": "We have no test on magnets or on bands as narrow as its holes', whose masses depend strongly on the functional and the U, and whose real carriers often hop as small polarons."}}, "run_times": {"this_property": ["r²SCAN+U single point with band energies, 7 runs (18 atoms, 192 k-points, spin-polarised): from 11 s (bands at 1 k-point) to 1.8 min (bands at 152 k-points) on 16 vCPUs, summing to 5.9 min.", "BoltzTraP2, band interpolation and Boltzmann transport (18 atoms, 6 bands, 346 irreducible k-points): 12 s on 4 vCPUs (AMD EPYC).", "Together these used 95 vCPU-minutes."]}}